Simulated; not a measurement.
{"formula": "CaY2Pt", "space_group": "Cmcm", "property": "plasma frequency and Fermi velocity", "method": {"name": "r²SCAN", "program": "The DFT code and BoltzTraP2 26.3.1", "known_error": "In our tests on 28 metals, its plasma frequencies missed the measured ones by 13% in the median and were mostly too high, most of all in the magnets Fe and FeSn, at 1.7 and 2.6 times the measured."}, "notes": ["BoltzTraP2 interpolated the bands from 1050 irreducible k-points. The sums over the Fermi surface are at 300 K, without spin–orbit coupling. The plasma frequency is Drude's, unscreened. All electrons are taken to have one mean free path λ, which isn't calculated. Correlations that make electrons heavier are left out.", "These are the figures of the magnetic order that is given, and can change much with that order."], "caution": "The crystal's structure or ground state is in some doubt; see the notes after the results.", "structure": {"cell": {"a": 3.993, "b": 12.598, "c": 9.116}, "sites": [["Ca", "4c", 0, 0.0695, 0.25], ["Y", "8f", 0, 0.3535, 0.0607], ["Pt", "4c", 0, 0.7597, 0.25]], "relaxed_in": "r²SCAN", "starting_structure": "a calculated one from the Alexandria database"}, "values": {"plasma_frequency_eV": 2.11, "rms_fermi_velocity_1e5_m_per_s": 2.35, "resistivity_times_mean_free_path_1e-16_ohm_m2": 27.6, "lowest_plasma_frequency_eV": 1.82, "highest_plasma_frequency_eV": 2.54, "resistivity_times_mean_free_path_along_best_axis_1e-16_ohm_m2": 19.6, "resistivity_times_mean_free_path_along_worst_axis_1e-16_ohm_m2": 34.9, "spin_polarisation_of_current_percent": -9}, "ground_state": {"method": "r²SCAN", "program": "dft", "energy_above_hull_meV_per_atom": 87, "magnetic_order": "ferromagnetic", "kind_of_order_is_decided_in_this_method": false}, "notes_on_the_results": {"notes": ["The plasma frequency is 2.54 eV along a, 1.90 along b and 1.82 along c, with a root mean square of 2.11.", "The resistivity times λ is 19.6 × 10⁻¹⁶ Ω m² along a, 34.3 along b and 34.9 along c, with a harmonic mean of 27.6.", "The mean plasma frequency is 1.43 eV for the majority spin and 1.55 eV for the minority spin, which add in squares. In these sums the two spins have 0.42 and 0.46 states per eV and atom, with root-mean-square velocities of 2.30 and 2.39 × 10⁵ m/s. With one relaxation time, the current's spin polarisation is 9%, in favour of the minority spin.", "The remaining notes are on the crystal's structure and ground state.", "DFT often gives a metal weak moments that the real one lacks, so this one's may not be real."]}, "run_times": {"this_property": ["r²SCAN single point with band energies, 8 runs (8 atoms, 432 k-points, spin-polarised): from 17 s (bands at 68 k-points) to 56 s (bands at 420 k-points) on 16 vCPUs, summing to 4.4 min.", "BoltzTraP2, band interpolation and Boltzmann transport, 4 runs (8 atoms): from 4 s (13 bands, 68 irreducible k-points) to 9 s (16 bands, 1,050 irreducible k-points) on 4 vCPUs (AMD EPYC), summing to 24 s.", "Together these used 72 vCPU-minutes."]}}